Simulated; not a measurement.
{"formula": "La4IrZn3", "space_group": "P4/mmm", "property": "Mössbauer parameters", "of": {"nucleus": "193Ir"}, "method": {"name": "r²SCAN", "program": "our DFT code", "known_error": "In our tests its isomer shifts missed 7 measured ones by 0.12 mm/s on average, of a range of 2.5, but none was in an alloy."}, "notes": ["The parameters are for atoms at rest. They are calculated with harder PAW data than usual. Velocities are for the γ ray of 73 keV. The splitting has the sign of eQVzz, for the ground level's tabulated quadrupole moment Q of +751 mb (Stone, IAEA, INDC(NDS)-0833, 2021).", "The hyperfine field rests on the calculated magnetic order, leaves out its orbital and dipolar parts, which can be as large, and isn't given as a value. It has hardly been tested at this nucleus, and may be several times off.", "The isomer shift is against Ir metal, from the density at the nucleus by a straight line that is fitted to the measured shifts of 7 sites. So few sites make the known error itself unsure, and five of them are complex ions, which we calculated in salts of our own choice. We have compared this nucleus's splitting with measurement in only one oxide, where they agreed.", "Spin–orbit coupling is left out, which can move the gradients at and beside Ir. In our tests it moved some heavy elements' by next to nothing, and Bi's in Bi₂Se₃ by over half.", "The gradients are those of the magnetic state, whose order, uneven filling of the orbitals or slight distortion can give a site a gradient or an asymmetry that the structure's symmetry forbids.", "In our repeats, our DFT code's and VASP's largest splittings of this nucleus differed by over a quarter in 8 of 34 crystals."], "caution": "The crystal's structure or ground state is in some doubt; see the notes after the results.", "values": {"sites": {"Ir": {"isomer_shift_mm_per_s": 2.18, "contact_hyperfine_field_T": null}}}, "structure": {"cell": {"a": 3.709, "c": 14.947}, "sites": [["La", "2g", 0, 0, 0.1114], ["La", "2g", 0, 0, 0.3729], ["Ir", "1c", 0.5, 0.5, 0], ["Zn", "1d", 0.5, 0.5, 0.5], ["Zn", "2h", 0.5, 0.5, 0.249]], "relaxed_in": "r²SCAN", "starting_structure": "a guess, made by putting other elements into a known structure and scaling its cell"}, "ground_state": {"method": "r²SCAN", "program": "our DFT code", "energy_above_hull_meV_per_atom": 76, "magnetic_order": "ferromagnetic", "kind_of_order_is_decided_in_this_method": false}, "notes_on_the_results": {"notes": ["At Ir the calculation gives a contact hyperfine field of −0.5 T, counted as positive along the crystal's net spin moment.", "By Löwdin's projections, Ir's d orbitals hold 8.15 electrons, and dxy + dx²−y² − (dxz + dyz)/2 − dz² is +0.04, with z along the axis of Vzz. These counts move charge from anions to cations, so they compare only between sites with like neighbours, and to about 0.03 electron. A positive imbalance makes Vzz more positive, but uneven p orbitals, which aren't counted, often outweigh it.", "The remaining notes are on the crystal's structure and ground state.", "The magnetic order is undecided, since the lowest states are too close to rank with confidence. DFT often gives a metal weak moments that the real one lacks, so this one's may not be real."]}, "run_times": {"this_property": ["Our DFT code, r²SCAN single point with electric field gradients, 2 runs (8 atoms, spin-polarised, 800 eV cutoff): 1.9 min (864 k-points) and 3.3 min (1,936 k-points) on 16 vCPUs (AMD EPYC).", "Our DFT code, r²SCAN single point (8 atoms, 484 k-points, spin-polarised): 92 s on 4 vCPUs (AMD EPYC).", "Together these used 89 vCPU-minutes."]}}